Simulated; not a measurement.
{"formula": "SrRhAs2", "space_group": "Imm2", "property": "Bader charges", "method": {"name": "r²SCAN, with Bader's analysis of the density", "program": "our DFT code", "known_error": "In our tests on over 100 crystals, our DFT code's and VASP's mean charges of an element differed by 0.01 e in the median, and by about 0.3 e at most, in perchlorates, where our DFT code's match a calculation with all the electrons."}, "notes": ["Sites are numbered by element in the order of the structure's list, and are given only where an element's atoms differ by 0.05 e or more.", "A Bader charge is not an oxidation state: in a salt it's usually smaller, and in an alloy it also counts how the atoms share the space.", "Our own script averages the atoms' charges, and gives any maximum of the density on a bond between two like atoms of a non-metal or metalloid to those atoms.", "Electrons between the atoms, as in an electride, count as an atom's unless the density has a maximum there."], "values": {"mean_charges_e": {"Sr": 1.4, "Rh": -0.3, "As": -0.55}, "charges_of_unlike_sites_e": {"As1": -0.68, "As2": -0.66, "As3": -0.43}, "mean_basin_volumes_Å3": {"Sr": 18.9, "Rh": 18.2, "As": 25.9}}, "structure": {"cell": {"a": 4.028, "b": 21.406, "c": 4.13}, "sites": [["Sr", "4d", 0, 0.1139, 0], ["Rh", "4d", 0, 0.2506, 0.5011], ["As", "2a", 0, 0, 0.4873], ["As", "2b", 0, 0.5, 0.6006], ["As", "4d", 0, 0.3137, 1.0007]], "relaxed_in": "r²SCAN", "starting_structure": "a calculated one from the Alexandria database"}, "ground_state": {"method": "r²SCAN", "program": "our DFT code", "energy_above_hull_meV_per_atom": 45, "magnetic_order": "none"}, "notes_on_the_results": {"notes": ["The remaining notes are on the crystal's structure and ground state.", "Another structure of this formula, one from Alexandria in space group Cmcm, lies 6 meV per atom below the crystal."]}, "run_times": {"this_property": ["Our DFT code, r²SCAN single point with Bader charges (8 atoms, 560 k-points): 57 s on 4 vCPUs (Intel Xeon)."]}}